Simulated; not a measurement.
{"formula": "C4H8CdF4MoN2O4", "space_group": "P3_221", "property": "spin–orbit splittings at the band edges", "method": {"name": "r²SCAN with spin–orbit coupling", "program": "dft", "known_error": "In our tests on 11 semiconductors with no atom heavier than tellurium, r²SCAN's split-off energies were typically 5% under the measured ones (in Carrier and Wei, arXiv:cond-mat/0403409), while its gaps are usually too narrow, and its spin splittings have had only one test against measurement (Sakano et al., arXiv:1205.3005)."}, "notes": ["The bands, and so the gap, were made self-consistent with spin–orbit coupling, with no atom moved.", "Coordinates of k are in the reciprocal axes of the conventional cell.", "The remaining notes are on the crystal's structure and ground state.", "The gap in r²SCAN+rVV10 is typically 20 to 30% too narrow, by our tests."], "values": {"r²SCAN_gap_without_the_coupling_eV": 3.2, "r²SCAN_gap_with_the_coupling_eV": 3.19, "valence_top_at": "Γ", "conduction_bottom_at": "near k = (0.08, 0, 0.5)", "valence_spin_splitting_meV": 0, "valence_spin_splitting_coefficient_α_eV_Å": "under 0.05", "conduction_spin_splitting_meV": 2, "conduction_spin_splitting_coefficient_α_eV_Å": "under 0.05"}, "structure": {"cell": {"a": 7.394, "c": 15.803}, "sites": [["N", "3a", 0.05, 0, "2/3"], ["N", "3a", 0.4235, 0, "2/3"], ["H", "6c", 0.0155, 0.3735, 0.5792], ["H", "6c", -0.026, 0.8125, 0.5595], ["H", "6c", 0.1953, 0.5042, 0.2292], ["H", "6c", 0.19, 0.5751, 0.0689], ["Cd", "3a", 0.7376, 0, "2/3"], ["Mo", "3b", 0.497, 0, "1/6"], ["C", "6c", 0.1048, 0.1954, 0.2745], ["C", "6c", 0.1075, 0.3843, 0.2755], ["O", "6c", 0.1362, 0.428, 0.0811], ["O", "6c", 0.1789, 0.7297, 0.8775], ["F", "6c", 0.1714, 0.3625, 0.878], ["F", "6c", 0.1553, 0.5244, 0.7319]], "relaxed_in": "r²SCAN+rVV10", "starting_structure": "a measured one from the Crystallography Open Database"}, "ground_state": {"method": "r²SCAN+rVV10", "program": "dft", "energy_above_hull_meV_per_atom": 148, "magnetic_order": "none"}, "notes_on_the_results": {"notes": ["Without the coupling, the valence edge at Γ has three levels within 120 meV. With it, the second pair of levels there lies 118 meV lower than the first, and the third 120 meV lower. The closest fit to one threefold level has a split-off energy of 2.8 meV. That doesn't count as a value, since unrelated levels can fit so small an energy by chance.", "Without the coupling, the conduction edge isn't a threefold level that lies clear of the other bands, so it gets no split-off energy.", "Spins at the valence edge: the band's two branches lie within 1 meV of each other. Near Γ they have no splitting that is linear in k, or one with a coefficient under 0.05 eV Å.", "Spins at the conduction edge: the band's two branches lie 2.3 meV apart. The edge lies 0.082 Å⁻¹ from A, where time reversal makes them meet, and under 1 meV lower than the band there. Near A they have no splitting that is linear in k, or one with a coefficient under 0.05 eV Å. The fit gives about 0.022, which is too small to be resolved here."]}, "run_times": {"this_property": ["r²SCAN single point, 2 runs (72 atoms): 11 s (18 k-points) and 20 s (75 k-points) on 16 vCPUs (AMD EPYC).", "r²SCAN single point with band energies, 2 runs (72 atoms, 18 k-points): 17 s (bands at 6 k-points) and 18 s (bands at 15 k-points) on 16 vCPUs (AMD EPYC).", "r²SCAN+SOC single point with band energies (72 atoms, 18 k-points, with a search for the band edges over many further k-points): 3.8 min on 16 vCPUs (AMD EPYC).", "Together these used 78 vCPU-minutes."]}}